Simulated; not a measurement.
{"material": "amorphous SiO₂/largely crystalline HfO₂ with an oxide layer of 75% Be and 25% Ga", "family": "dipole layers between amorphous silica and largely crystalline hafnia", "design": {"dopant": "Ga", "codopant": "Be", "share": 75}, "added_cations_1e14_per_cm2": {"Be": 5.44, "Ga": 1.81}, "method": "Learned potentials made this structure. NEP89 quenched the two films, and PET-MAD relaxed them, and then, with every mass set to 25 u, melted the middle of the stack at 5000 K, held it at 3200 K for 4.5 ps, cooled it to 1400 K in 9 ps and then to 100 K, and relaxed it. r²SCAN at 500 eV (PAW, Γ point, dipole correction) then relaxed it for up to 12 steps, towards 0.12 eV/Å. Atoms tagged 0 stayed where the potentials put them, and those tagged 2 moved as one body. The undoped stacks' and crystalline oxides' values were calculated beforehand in the DFT code, with the same PAW files. A threshold shift is the vacuum step of a blank, which is the same stack with a layer of HfO₂, less this stack's.", "check_against_measurements": "This method missed its check: for six elements, differences between mean shifts were 0.32 V off, where 0.25 was allowed and predicting no change gives 0.44. That supports a large change's direction, and not its size. The other quantities are unchecked. No measured shift was compared for Be. No measured shift was compared for Ga.", "limits": "There is no silicon channel, gate metal or fixed charge, and the layer was put at the interface by hand. The potentials have no explicit long-range electrostatics. PET-MAD's energies favour large dipoles more than r²SCAN's do, so it probably exaggerates differences between layers. The slab's free faces can set its gap. The melt's height is fixed by an assumed volume for each oxide, which the added thickness mostly repeats.", "note": "This is one small glass. Its step scatters from glass to glass by 0.6 to 1.2 V, depending on the layer, so only the mean of many is a prediction. A state's shares are as the DFT code divides it among the atoms, and another division would give other shares.", "zero_of_the_shifts": "The blank only adds HfO₂ to HfO₂, which should shift nothing, yet its vacuum step lies 0.26 ± 0.05 V from that of the stack with no layer, for an unknown cause. So the zero of these shifts is unsure by about that much, and those from the blank were mostly more negative than the measured ones.", "threshold_shift_of_all_cells_V": {"mean": 0.144, "standard_error": 0.078, "cells": 127, "mean_from_the_stack_with_no_layer": 0.412}, "r2SCAN": {"vacuum_step_hafnia_less_silica_eV": -2.254, "slab_gap_eV": 3.854, "highest_filled_state_shares": {"O": 0.94, "Si": 0.01, "Hf": 0.03, "Be": 0.02, "Ga": 0.0}, "lowest_empty_state_shares": {"O": 0.4, "Si": 0.0, "Hf": 0.6, "Be": 0.0, "Ga": 0.0}, "threshold_shift_V": 0.978, "largest_force_left_eV_per_angstrom": 0.389, "dopants": {"Be": {"effective_coordination_number": 3.21, "oxygen_bond_angstrom": 1.613, "share_of_its_oxygens_on_Si": 0.47, "share_of_its_oxygens_on_Hf": 0.53}, "Ga": {"effective_coordination_number": 3.82, "oxygen_bond_angstrom": 1.84, "share_of_its_oxygens_on_Si": 0.75, "share_of_its_oxygens_on_Hf": 0.25}}, "Si_O_Si_bridges": 40, "oxygens_on_one_Si": 16, "O_O_bonds": 0}, "structure_from_the_learned_potentials": {"cell_angstrom": [10.5, 10.5, 28.0], "elements": "O O O O O O Si O Si Si Si O O O O O Si Si Si O O O O O O Si Si Si O O O Si O O O O Si O O O O Si O O O O Si Si O O Si Si O O Si O O O O O Si Si Si Si O O O Si O O O Si O O Hf O O Hf Hf Hf O O O Hf O O O O Hf O O O Hf O O Hf O O O O Hf O Hf O O Hf O O O O O O Hf Hf Hf O Hf Hf O O O Hf Hf O Hf O O O Hf O Hf O O O O O O O O Hf Hf O O Hf Be O Ga O O O Be O Be Ga O O O Be Be O Be", "tags": "01000110010010111010110110011101111010000110111101110000110000011010101022221112112112212212212122211122122221112211111112221112121121212122221111111111111111111", "positions_angstrom": [[2.609, 7.785, 8.294], [8.812, 5.51, 12.417], [5.663, 5.964, 8.511], [4.306, 8.141, 6.346], [8.296, 1.01, 6.182], [6.653, 7.702, 12.152], [8.733, 1.648, 11.965], [8.242, 5.737, 7.506], [5.286, 4.387, 8.445], [0.73, 3.527, 9.401], [10.488, 8.053, 6.46], [6.395, 3.799, 7.436], [1.908, 4.498, 9.904], [2.153, 3.563, 5.726], [5.537, 3.678, 9.878], [2.797, 0.982, 13.398], [1.905, 5.698, 10.99], [8.825, 5.439, 6.02], [1.256, 8.147, 9.163], [3.838, 4.085, 7.783], [5.164, 1.093, 10.35], [5.518, 5.487, 13.45], [0.274, 1.742, 6.016], [1.093, 1.956, 9.681], [1.965, 10.094, 17.048], [6.728, 1.001, 6.513], [0.624, 3.317, 6.26], [1.578, 8.989, 15.841], [7.624, 6.992, 9.796], [9.541, 0.886, 10.74], [6.477, 1.127, 8.141], [5.867, 0.096, 9.294], [3.39, 5.693, 11.531], [6.787, 9.563, 10.143], [7.284, 2.238, 11.438], [6.797, 8.0, 7.53], [0.16, 0.604, 9.605], [1.538, 8.068, 5.942], [9.853, 0.628, 8.21], [2.889, 5.972, 6.271], [6.051, 10.086, 6.089], [2.243, 2.032, 14.718], [1.046, 9.713, 9.654], [4.785, 4.361, 5.366], [5.472, 7.085, 17.039], [7.515, 6.801, 14.469], [5.735, 2.493, 10.972], [2.37, 9.862, 13.033], [9.567, 6.902, 5.722], [1.3, 7.098, 10.416], [7.486, 8.243, 10.823], [9.837, 4.442, 11.88], [9.976, 4.324, 5.69], [4.895, 9.647, 8.41], [7.15, 6.618, 8.323], [6.222, 2.207, 5.529], [8.789, 7.175, 16.88], [3.37, 8.819, 12.401], [7.487, 4.775, 5.257], [0.604, 3.731, 7.814], [3.409, 4.463, 6.249], [5.507, 8.925, 7.092], [6.265, 3.812, 5.815], [6.148, 6.967, 13.537], [0.812, 1.725, 15.352], [0.049, 7.833, 8.112], [6.928, 9.389, 15.18], [2.859, 7.511, 6.71], [9.955, 4.111, 10.266], [9.984, 9.557, 6.111], [8.674, 0.467, 13.064], [9.77, 0.587, 6.603], [8.889, 3.628, 20.729], [1.896, 8.879, 20.736], [7.14, 10.292, 21.214], [3.64, 1.233, 22.743], [0.147, 4.702, 19.049], [3.943, 0.722, 17.346], [1.897, 3.544, 18.663], [5.391, 2.38, 22.317], [2.747, 3.335, 13.761], [5.406, 4.598, 17.134], [3.645, 8.924, 22.694], [10.334, 0.702, 16.981], [2.728, 6.366, 14.019], [1.893, 6.157, 20.926], [7.142, 6.483, 22.739], [3.674, 10.005, 19.076], [7.141, 5.042, 21.213], [1.892, 3.629, 20.732], [9.003, 8.636, 11.09], [5.394, 3.626, 20.73], [3.641, 10.292, 21.218], [0.178, 7.441, 18.615], [8.891, 8.877, 20.733], [7.134, 5.907, 17.427], [0.143, 6.483, 22.741], [5.39, 0.905, 20.929], [7.142, 1.234, 22.739], [0.903, 10.003, 12.511], [0.084, 5.907, 17.031], [1.812, 7.616, 16.683], [8.89, 2.38, 22.314], [3.643, 3.674, 22.688], [0.863, 5.203, 12.289], [1.894, 7.628, 22.319], [1.892, 0.906, 20.928], [0.141, 1.234, 22.741], [3.643, 6.481, 22.739], [3.7, 4.81, 19.093], [8.878, 4.66, 17.116], [3.371, 1.824, 15.824], [0.142, 10.294, 21.217], [3.642, 5.042, 21.213], [8.906, 8.571, 18.649], [4.845, 9.497, 16.756], [5.482, 3.222, 18.667], [3.787, 5.928, 17.427], [7.144, 4.764, 19.063], [7.164, 7.448, 18.821], [4.741, 2.846, 12.203], [5.392, 7.629, 22.315], [1.892, 2.38, 22.317], [0.141, 8.925, 22.692], [5.414, 8.611, 18.549], [3.564, 7.47, 18.71], [7.224, 2.299, 19.222], [8.892, 0.904, 20.926], [1.84, 8.682, 18.669], [5.39, 8.877, 20.73], [8.605, 8.558, 15.348], [7.05, 10.056, 18.988], [5.392, 6.154, 20.924], [0.144, 10.029, 18.988], [7.139, 8.925, 22.689], [0.427, 2.25, 18.239], [7.142, 3.676, 22.691], [3.533, 2.306, 18.622], [0.139, 3.676, 22.688], [0.141, 5.044, 21.214], [8.892, 7.629, 22.318], [8.892, 6.156, 20.927], [5.749, 1.509, 17.518], [8.954, 3.273, 18.609], [3.489, 7.847, 13.694], [9.604, 2.949, 12.497], [9.673, 9.505, 12.496], [4.998, 7.894, 14.316], [0.104, 9.499, 15.49], [9.5, 8.011, 13.617], [1.238, 5.87, 13.943], [1.989, 4.899, 17.125], [8.742, 6.652, 13.391], [3.807, 5.033, 13.163], [8.875, 9.729, 17.086], [2.55, 9.12, 14.577], [8.622, 1.66, 17.374], [7.189, 1.057, 18.187], [3.531, 2.296, 12.817], [0.251, 5.849, 15.088], [5.538, 8.915, 15.436]]}, "structure_after_r2SCAN": {"cell_angstrom": [10.5, 10.5, 28.0], "elements": "O O O O O O Si O Si Si Si O O O O O Si Si Si O O O O O O Si Si Si O O O Si O O O O Si O O O O Si O O O O Si Si O O Si Si O O Si O O O O O Si Si Si Si O O O Si O O O Si O O Hf O O Hf Hf Hf O O O Hf O O O O Hf O O O Hf O O Hf O O O O Hf O Hf O O Hf O O O O O O Hf Hf Hf O Hf Hf O O O Hf Hf O Hf O O O Hf O Hf O O O O O O O O Hf Hf O O Hf Be O Ga O O O Be O Be Ga O O O Be Be O Be", "tags": "01000110010010111010110110011101111010000110111101110000110000011010101022221112112112212212212122211122122221112211111112221112121121212122221111111111111111111", "positions_angstrom": [[2.609, 7.785, 8.294], [9.031, 5.623, 12.664], [5.663, 5.964, 8.511], [4.306, 8.141, 6.346], [8.296, 1.01, 6.182], [6.972, 7.879, 12.169], [8.937, 1.712, 11.985], [8.242, 5.737, 7.506], [5.286, 4.387, 8.445], [0.758, 3.622, 9.4], [10.488, 8.053, 6.46], [6.395, 3.799, 7.436], [1.959, 4.598, 9.839], [2.153, 3.563, 5.726], [5.659, 3.653, 9.843], [2.86, 1.497, 13.041], [2.01, 5.829, 10.884], [8.825, 5.439, 6.02], [1.266, 8.207, 9.124], [3.838, 4.085, 7.783], [5.292, 1.091, 10.38], [5.667, 5.772, 13.392], [0.274, 1.742, 6.016], [1.112, 2.045, 9.678], [2.282, 10.874, 16.71], [6.728, 1.001, 6.513], [0.624, 3.317, 6.26], [1.896, 9.753, 15.535], [7.664, 6.987, 9.789], [9.682, 0.861, 10.778], [6.477, 1.127, 8.141], [5.908, 0.08, 9.284], [3.539, 5.896, 11.297], [6.895, 9.57, 10.066], [7.514, 2.204, 11.371], [6.797, 8.0, 7.53], [0.24, 0.666, 9.547], [1.538, 8.068, 5.942], [9.853, 0.628, 8.21], [2.889, 5.972, 6.271], [6.051, 10.086, 6.089], [2.406, 2.614, 14.332], [1.145, 9.798, 9.547], [4.785, 4.361, 5.366], [5.703, 8.014, 16.631], [7.65, 7.017, 14.625], [5.954, 2.485, 10.929], [2.635, 10.319, 12.733], [9.567, 6.902, 5.722], [1.316, 7.219, 10.415], [7.658, 8.291, 10.743], [9.97, 4.582, 11.942], [9.976, 4.324, 5.69], [4.895, 9.647, 8.41], [7.15, 6.618, 8.323], [6.222, 2.207, 5.529], [9.196, 8.115, 16.472], [3.656, 9.286, 12.112], [7.487, 4.775, 5.257], [0.604, 3.731, 7.814], [3.409, 4.463, 6.249], [5.507, 8.925, 7.092], [6.265, 3.812, 5.815], [6.394, 7.21, 13.541], [0.983, 2.481, 15.016], [0.049, 7.833, 8.112], [7.02, 9.768, 14.941], [2.859, 7.511, 6.71], [10.027, 4.242, 10.314], [9.984, 9.557, 6.111], [8.974, 0.498, 13.115], [9.77, 0.587, 6.603], [9.171, 4.556, 20.334], [2.178, 9.807, 20.341], [7.421, 11.221, 20.82], [3.921, 2.161, 22.348], [0.42, 5.632, 18.644], [4.271, 1.587, 16.986], [2.182, 4.422, 18.274], [5.673, 3.308, 21.922], [2.965, 3.844, 13.36], [5.639, 5.535, 16.714], [3.927, 9.852, 22.3], [10.609, 1.556, 16.694], [2.832, 6.897, 13.717], [2.174, 7.086, 20.532], [7.424, 7.412, 22.344], [3.956, 10.926, 18.728], [7.423, 5.971, 20.818], [2.174, 4.558, 20.337], [9.2, 8.699, 10.85], [5.676, 4.554, 20.335], [3.922, 11.22, 20.823], [0.481, 8.352, 18.277], [9.173, 9.805, 20.338], [7.439, 6.833, 16.847], [0.425, 7.412, 22.346], [5.672, 1.834, 20.534], [7.424, 2.162, 22.344], [1.144, 10.254, 12.274], [0.331, 6.764, 16.726], [2.141, 8.36, 16.361], [9.172, 3.309, 21.919], [3.924, 4.603, 22.294], [1.022, 5.375, 12.22], [2.175, 8.556, 21.924], [2.174, 1.835, 20.533], [0.423, 2.163, 22.346], [3.925, 7.41, 22.344], [3.96, 5.724, 18.703], [9.152, 5.547, 16.738], [3.573, 2.455, 15.398], [0.423, 11.222, 20.822], [3.924, 5.971, 20.818], [9.198, 9.475, 18.214], [5.082, 10.34, 16.444], [5.77, 4.172, 18.257], [4.019, 6.834, 17.019], [7.412, 5.685, 18.604], [7.469, 8.362, 18.33], [5.148, 2.925, 12.229], [5.674, 8.558, 21.92], [2.173, 3.308, 21.922], [0.422, 9.853, 22.297], [5.72, 9.511, 18.199], [3.873, 8.356, 18.374], [7.479, 3.216, 18.873], [9.173, 1.832, 20.532], [2.169, 9.527, 18.323], [5.672, 9.806, 20.335], [8.869, 9.582, 14.874], [7.325, 10.989, 18.61], [5.674, 7.083, 20.529], [0.402, 10.94, 18.593], [7.421, 9.854, 22.294], [0.704, 3.154, 17.881], [7.423, 4.605, 22.296], [3.812, 3.227, 18.187], [0.42, 4.604, 22.293], [0.423, 5.972, 20.819], [9.174, 8.558, 21.923], [9.174, 7.084, 20.532], [6.049, 2.451, 17.112], [9.188, 4.191, 18.237], [3.742, 8.316, 13.397], [9.781, 3.028, 12.494], [9.995, 9.565, 12.186], [5.166, 8.205, 14.121], [0.444, 10.25, 15.165], [9.644, 8.296, 13.498], [1.372, 6.318, 13.661], [2.257, 5.736, 16.72], [9.208, 6.761, 13.736], [3.949, 5.522, 13.003], [9.096, 10.669, 16.658], [2.904, 9.735, 14.301], [8.897, 2.562, 17.05], [7.466, 1.99, 17.818], [3.774, 2.711, 12.563], [0.291, 6.396, 14.731], [5.67, 9.258, 15.329]]}, "run_times": ["melt and quench of 2 cells with the learned potential PET-MAD, 64 runs (161 atoms): 1,880 to 5,848 s each on 4 vCPUs (AMD EPYC, Intel Xeon).", "r²SCAN relaxation, 127 runs (161 atoms): 128 to 845 s each on 16 vCPUs (AMD EPYC, Intel Xeon).", "HSE06 single point, 4 runs (161 atoms): 317 to 617 s each on 16 vCPUs (AMD EPYC)."]}